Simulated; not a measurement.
{"formula": "RbSbO2", "space_group": "C2/c", "property": "relaxed structure and formation energy", "method": {"name": "r²SCAN", "program": "dft", "known_error": "On oxides and halides in our tests, it missed measured formation enthalpies by 0.07 eV per atom and volumes by 1% on average. Its competing phases and elements may have used any of our builds. Put on one zero, their energies agreed within 0.13 meV per atom in nine of ten, but about one magnetic run in fifty ended in another state."}, "notes": ["A learned potential took the relaxation's first steps, and DFT finished it. No distortion of lower symmetry was looked for, except any that an order of spins or orbitals brings, so the crystal may be unstable against one.", "The values with spin–orbit coupling rest on a further run, with no atom moved. All the others leave it out.", "The hull is built from a list of measured and predicted phases of these elements, in the same method. Most of those were relaxed by a learned potential and then loosely by DFT, which in a few left the potential's cell as it was.", "The formation energy is relative to bcc Rb, rhombohedral Sb and O₂ molecules.", "The gap in r²SCAN is typically 20 to 30% too narrow, by our tests."], "structure": {"cell": {"a": 8, "b": 9.021, "c": 5.596, "beta": 123.32}, "sites": [["Rb", "4e", 0, 0.1415, 0.25], ["Sb", "4e", 0, 0.5892, 0.25], ["O", "8f", 0.1756, 0.4528, 0.21]], "relaxed_in": "r²SCAN", "before_relaxation": {"source": "a calculated one from the Materials Project", "space_group": "C2/c", "cell": {"a": 7.979, "b": 9.006, "c": 5.582, "beta": 123.15}, "sites": [["Rb", "4e", 0, 0.1422, 0.25], ["Sb", "4e", 0, 0.5898, 0.25], ["O", "8f", 0.1758, 0.4529, 0.2083]]}}, "values": {"formation_energy_eV_per_atom": -1.634, "energy_above_hull_meV_per_atom": 0, "cohesive_energy_eV_per_atom": 3.88, "band_gap_eV": 2.56, "gap_is_direct": true, "least_direct_gap_eV": 2.56, "density_g_per_cm3": 4.71, "volume_Å3_per_atom": 21.09, "magnetic_order": "none", "formation_energy_with_spin_orbit_eV_per_atom": -1.626, "band_gap_with_spin_orbit_eV": 2.55, "least_direct_gap_with_spin_orbit_eV": 2.56, "dimensions_of_bonding": 3, "is_polar": false, "nearest_neighbours_Å": {"Sb–O": 1.97, "Rb–O": 2.82}, "neighbours": {"Rb": "6 O (2 at 2.82, 2 at 3.01 and 2 at 3.20 Å)", "Sb": "4 O (2 at 1.97 and 2 at 2.18 Å) [SbO₄, all to one side, with angles of 78, 89, 103 and 160°]", "O": "2 Sb at 1.97 and 2.18 Å (102° apart) and 3 Rb (1 at 2.82, 1 at 3.01 and 1 at 3.20 Å)"}, "shortest_distances_of_other_pairs_Å": {"Sb–Sb": 3.23, "Rb–Sb": 3.71, "Rb–Rb": 3.79}, "lowest_mixture_of_other_formulas": [{"formula": "Rb4Sb2O5", "space_group": "Pnma", "share_of_atoms": 0.55, "formation_energy_eV_per_atom": -1.651, "structure_is_from": "the Materials Project"}, {"formula": "RbSb3O5", "space_group": "P2_1/c", "share_of_atoms": 0.45, "formation_energy_eV_per_atom": -1.532, "structure_is_by_analogy": true}], "energy_above_that_mixture_meV_per_atom": -37}, "notes_on_the_results": {"notes": ["Through its 4 O, Sb shares edges with 2 Sb. That count leaves out Rb.", "Learned potentials relaxed some other structures of this formula and put them higher, and DFT didn't calculate them, so one may still be lower. The nearest is in space group Pbcm, and is estimated to lie about 15 meV per atom higher.", "The relaxed crystal is itself among the listed phases, one from the Materials Project, and the Materials Project or the COD lists a sample in its space group.", "No moments survive from a start with parallel spins.", "The band gap is direct, at the zone-boundary point k = (0, 1, 0). The valence bands are as high at a point near k = (0, 0.75, 0), to within 0.01 eV. Here k is in the reciprocal axes of the conventional cell."]}, "run_times": {"relaxation_and_ground_state": ["r²SCAN single point, 3 runs (8 atoms): from 5 s (36 k-points) to 8 s (224 k-points) on 4 vCPUs (AMD EPYC), summing to 20 s.", "r²SCAN relaxation (8 atoms, 60 k-points, 8 steps): 14 s on 4 vCPUs (AMD EPYC).", "r²SCAN single point with band energies, 2 runs (8 atoms, 60 k-points): 7 s (bands at 14 k-points) and 37 s (bands at 130 k-points) on 4 vCPUs.", "r²SCAN+SOC single point with band energies (8 atoms, 36 k-points, bands at 13 k-points): 14 s on 4 vCPUs (AMD EPYC).", "Together these used 6.1 vCPU-minutes."]}}